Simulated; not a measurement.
{"formula": "K2LaYTe4", "space_group": "P2/m", "property": "orbital make-up of the electronic states", "method": {"name": "r²SCAN+rVV10, with Löwdin's projections of the states", "program": "our DFT code", "known_error": "In our tests on 61 crystals, our DFT code and VASP agreed within 0.05 eV on a centre and 1 point on a share nine times in ten, but another choice of orbitals often changes a share by 10 to 60% of itself, and typically moves a centre by 0.1 eV, or by 0.3 for an early metal's d and 0.7 for a metal's p."}, "notes": ["Our DFT code projects the states on free atoms' orbitals, made orthogonal by Löwdin's method, and our own script averages over energy, so counts and shares are approximate.", "A shell's centre is the mean energy of the middle 80% of its filled states, over all its element's atoms, and its marks are the means around their 10% and 90% points. Its count includes its share of the bonds, so a formally empty shell has one too.", "Energies are from the valence-band top, and states are counted down to −12 eV, or −17 for K 3p, La 5d, Y 4d, Te 5s and Te 5p. A shell may have gaps between its marks, so its centre is a mean and needn't be a level. Weight in a distant band can pull a mark far out, and the centre too.", "The shares of the highest filled and the lowest empty state are means over any states that are degenerate with them. Those within 0.3 eV can differ, since a flatter band nearby can outweigh that state.", "The rest of the states lies in shells that aren't named, such as most elements' outer s, or in no orbital, as between the atoms. Most metals' empty p shells aren't projected on, so their neighbours' counts and shares take in part of that weight.", "The d shells of La and Y are wide enough to take in part of the neighbours' states, so their weight in the filled states can be too high.", "The f shell of La is empty in the free atom, so its count is mixed in from other states, and its weight in the filled states depends much on the projection.", "These states are calculated without spin–orbit coupling, which would split Te 5p.", "The remaining notes are on the crystal's structure and ground state.", "The gap in r²SCAN+rVV10 is typically 20 to 30% too narrow, by our tests.", "With spin–orbit coupling a gap in r²SCAN+rVV10 is usually too narrow, so it needn't be nearer the real one than the gap without."], "structure": {"cell": {"a": 7.929, "b": 4.573, "c": 8.515, "beta": 108.04}, "sites": [["K", "1a", 0, 0, 0], ["K", "1e", 0.5, 0.5, 0], ["La", "1f", 0, 0.5, 0.5], ["Y", "1g", 0.5, 0, 0.5], ["Te", "2m", 0.2498, 0, 0.7185], ["Te", "2n", 0.2718, 0.5, 0.2864]], "relaxed_in": "r²SCAN+rVV10", "starting_structure": "a calculated one from the Alexandria database"}, "values": {"filled_shells": {"K 3p": {"electrons_per_atom": 6.0, "centre_eV": -13.57, "lower_mark_eV": -13.7, "upper_mark_eV": -13.4}, "La 5d": {"electrons_per_atom": 1.8, "centre_eV": null, "lower_mark_eV": null, "upper_mark_eV": -1.0}, "La 4f": {"electrons_per_atom": 0.2, "centre_eV": -0.85, "lower_mark_eV": -3.0, "upper_mark_eV": -0.3}, "Y 4d": {"electrons_per_atom": 1.8, "centre_eV": null, "lower_mark_eV": null, "upper_mark_eV": -1.1}, "Te 5s": {"electrons_per_atom": 1.7, "centre_eV": -9.86, "lower_mark_eV": -10.2, "upper_mark_eV": -9.7}, "Te 5p": {"electrons_per_atom": 4.8, "centre_eV": -1.45, "lower_mark_eV": -2.5, "upper_mark_eV": -0.6}}, "shares_within_0.3_eV_of_the_valence_band_top_percent": {"Te 5p": 91, "La 4f": 4, "La 5d": 2, "Y 4d": 1, "the rest": 2}, "shares_within_0.3_eV_of_the_conduction_band_bottom_percent": {"La 5d": 40, "Y 4d": 37, "Te 5p": 7, "La 4f": 2, "the rest": 13}, "shares_of_the_highest_filled_state_percent": {"Te 5p": 93, "La 4f": 5, "the rest": 1}, "shares_of_the_lowest_empty_state_percent": {"Y 4d": 42, "La 5d": 38, "Te 5p": 6, "the rest": 13}}, "ground_state": {"method": "r²SCAN+rVV10", "program": "our DFT code", "energy_above_hull_meV_per_atom": 7, "magnetic_order": "none"}, "notes_on_the_results": {"notes": ["Part of La 5d lies far down, among the s bands, which pull its lower mark down to −8.5 eV, and can pull its centre too, which comes out at −2.25 eV, so neither is given as a value.", "Part of Y 4d lies far down, among the s bands, which pull its lower mark down to −8.2 eV, and can pull its centre too, which comes out at −2.14 eV, so neither is given as a value.", "The highest energy at which K 3p holds most of the states is −13.41 eV, and the next band begins 2.90 eV above that."]}, "run_times": {"this_property": ["Our DFT code, r²SCAN+rVV10 single point with density of states (8 atoms, 72 k-points, 672-point k-mesh for the density of states): 43 s on 16 vCPUs (Intel Xeon)."]}}